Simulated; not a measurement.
{"series": "Bi through sheets with a six-atom hole (one ring)", "what_changes": "the sheet", "about": "These values are gathered from the members' own records, and the series may have further members that aren't given here. A pair of members is compared in the methods that have both. The methods disagree on it if two put it in opposite orders, each by more than any stated margin, and it's otherwise too close to tell if one is within that margin. Signs are counted likewise. A percentage is null where the mean size is within the margin. Agreement between methods doesn't show that they're right.", "quantities": [{"quantity": "the barrier for one neutral atom to pass through, from where it lands on the upper face (0 where it falls into the opening; a low one can hide a deep trap, as it leaves out the energy to get away), in eV", "methods_and_checks": ["Plane-wave PAW DFT in our DFT code, on a neutral, free-standing sheet. r²SCAN+rVV10 (in TaS₂ and NbS₂, rev-vdW-DF2) relaxed the minima and paths, which the learned potential PET-MAD-S 1.6 proposed, and the other functionals are single points at its structures. The barriers are unchecked, as we found no measured one for a metal's passage through a known opening. Against related measurements, mostly on supported sheets or bulk crystals, r²SCAN+rVV10 missed two of our marks. Taking a top under the free atom's energy plus 0.3 eV as passable, it gave 4 of 5 reported outcomes (3 of them inferred with DFT's help), but not the only one that was blocked, Au at bilayer silica. For K on graphene it gave a binding 46% (0.46 eV) stronger, and a height just over 7% lower, than those on graphite, against marks of 25% and 7%. It met our marks on 6 bond lengths in graphene's holes (1.2% off on average; 4 are EXAFS fits of N-doped carbon powders) and on adatoms' sites and magnetism (5 of 6 right, but not Co's site). The search can miss a lower path or minimum. A second one, with other random starts and twice the effort, moved 5 of 58 random cases' barriers by over 0.1 eV: one down by 0.4 eV (53%), and four up by 8 to 14%. Another learned potential led DFT to a barrier over 0.1 eV lower in 2 of 27 (by 4 to 5%), and to such a deeper minimum in 1 of 28 (by 7% of its binding). Cells about twice as large moved 10 barriers by 0.05 eV on average (1.5% of their mean, but 45% of the smallest), and their binding energies by up to 7%, though the cases that depend most on the k-mesh weren't among them. In 4 cases VASP, on the same structures, differed by up to 0.02 eV in the barrier (at most 8%) and up to 0.13 eV in the binding energy (29% of that one)."], "members": [{"member": "graphene", "note": "In r²SCAN+rVV10 the cell's moment is 1 μB at the upper landing and 3 at the top, so the barrier assumes that the spin changes freely on the way. In r²SCAN+rVV10 the opening holds the atom 5.2 eV more tightly than the perfect sheet does, so getting away costs more than passing. The top is a crossing of two electronic states, and not a smooth saddle. Other functionals would put that crossing elsewhere, so their single points there are probably too low.", "r²SCAN+rVV10": 0.18, "HSE06+rVV10": 0.19, "rev-vdW-DF2": 0.49, "RPBE": 0.52}, {"member": "monolayer h-BN", "note": "From above the atom relaxes as far as it does from below, so no barrier was found on the way in. What holds it back is the depth of its minimum. In r²SCAN+rVV10 the opening holds the atom 4.4 eV more tightly than the perfect sheet does, so getting away costs more than passing.", "r²SCAN+rVV10": 0.0}]}, {"quantity": "the atom's binding energy in the deepest minimum that was found at the opening with the sheet's atoms in their places, from the free atom (positive where it binds), in eV", "methods_and_checks": ["Plane-wave PAW DFT in our DFT code, on a neutral, free-standing sheet. r²SCAN+rVV10 (in TaS₂ and NbS₂, rev-vdW-DF2) relaxed the minima and paths, which the learned potential PET-MAD-S 1.6 proposed, and the other functionals are single points at its structures. The barriers are unchecked, as we found no measured one for a metal's passage through a known opening. Against related measurements, mostly on supported sheets or bulk crystals, r²SCAN+rVV10 missed two of our marks. Taking a top under the free atom's energy plus 0.3 eV as passable, it gave 4 of 5 reported outcomes (3 of them inferred with DFT's help), but not the only one that was blocked, Au at bilayer silica. For K on graphene it gave a binding 46% (0.46 eV) stronger, and a height just over 7% lower, than those on graphite, against marks of 25% and 7%. It met our marks on 6 bond lengths in graphene's holes (1.2% off on average; 4 are EXAFS fits of N-doped carbon powders) and on adatoms' sites and magnetism (5 of 6 right, but not Co's site). The search can miss a lower path or minimum. A second one, with other random starts and twice the effort, moved 5 of 58 random cases' barriers by over 0.1 eV: one down by 0.4 eV (53%), and four up by 8 to 14%. Another learned potential led DFT to a barrier over 0.1 eV lower in 2 of 27 (by 4 to 5%), and to such a deeper minimum in 1 of 28 (by 7% of its binding). Cells about twice as large moved 10 barriers by 0.05 eV on average (1.5% of their mean, but 45% of the smallest), and their binding energies by up to 7%, though the cases that depend most on the k-mesh weren't among them. In 4 cases VASP, on the same structures, differed by up to 0.02 eV in the barrier (at most 8%) and up to 0.13 eV in the binding energy (29% of that one)."], "members": [{"member": "graphene", "note": "The top is a crossing of two electronic states, and not a smooth saddle. Other functionals would put that crossing elsewhere, so their single points there are probably too low.", "r²SCAN+rVV10": 5.35, "HSE06+rVV10": 5.7, "rev-vdW-DF2": 6.19, "RPBE": 5.29}, {"member": "monolayer h-BN", "r²SCAN+rVV10": 4.55, "HSE06+rVV10": 4.65, "rev-vdW-DF2": 4.75, "RPBE": 3.96}], "agreement": {"margin": 0.1, "all methods": {"on_each_member's_sign": {"agree": 2, "disagree": 0}, "on_each_pair's_order": {"agree": 1, "disagree": 0}}, "HSE06+rVV10 against r²SCAN+rVV10": {"on_each_member's_sign": {"agree": 2, "disagree": 0}, "on_each_pair's_order": {"agree": 1, "disagree": 0}, "mean_difference": 0.225, "mean_absolute_difference_as_percent_of_the_mean_size": 4.5, "mean_absolute_difference_in_changes_between_members_as_percent_of_their_mean_size": 31.3}, "rev-vdW-DF2 against r²SCAN+rVV10": {"on_each_member's_sign": {"agree": 2, "disagree": 0}, "on_each_pair's_order": {"agree": 1, "disagree": 0}, "mean_difference": 0.52, "mean_absolute_difference_as_percent_of_the_mean_size": 10.5, "mean_absolute_difference_in_changes_between_members_as_percent_of_their_mean_size": 80.0}, "RPBE against r²SCAN+rVV10": {"on_each_member's_sign": {"agree": 2, "disagree": 0}, "on_each_pair's_order": {"agree": 1, "disagree": 0}, "mean_difference": -0.325, "mean_absolute_difference_as_percent_of_the_mean_size": 6.6, "mean_absolute_difference_in_changes_between_members_as_percent_of_their_mean_size": 66.3}}}]}